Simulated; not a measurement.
{"formula": "Ba2BiInSe5", "space_group": "Cmc2_1", "property": "point defect", "of": {"defect": "F on Se's site", "site": ["Se", "4a", 0, 0.4957, 0.914]}, "method": {"name": "r²SCAN+rVV10 supercell at one k-point, searched from several starting structures in PBEsol, corrected for its size, and set against HSE06's band edges", "program": "VASP 6.6.1, with our DFT code for the band edges and the permittivity, and pydefect 0.10.1 for the correction", "known_error": "Twenty donors' levels were 0.15 eV from measured ones on average, but the seven deeper than 0.1 eV were 0.4 off and the worst 1.4; formation energies were 0.5 eV off for Schottky and Frenkel pairs, nearly all in halides, and a like calculation of neutral oxygen vacancies was 0.8 eV off."}, "notes": ["Charges from +1 to −1 were calculated, in a supercell of 54 atoms whose images lie 11.5 Å apart. There, at one mean-value k-point, away from Γ, VASP relaxed twelve defect structures with PBEsol, and then, with r²SCAN+rVV10, the best at each charge that the defect held. A relaxation stops, often at its first step in the second functional, once it is predicted to gain under 4 meV more in the first or 8 meV in the second, and that gain is counted. One that runs out of steps may have up to 50 meV left. The size correction (after Kumagai and Oba) uses a static permittivity of 16 to 37 by axis. Of three sites it is on the one that is lowest at a charge of +1, by 0.09 and 0.69 eV in PBEsol. Its other charges were started only there, and on another site its levels may differ. Of the five sites that Se has, only three were calculated.", "F₂ is taken as no richer than at 1000 K and 1 bar, and all else is at 0 K.", "Only the nearest neighbours are listed, so longer bonds may be left out."], "caution": "Some of these results are doubtful; see the notes after them.", "values": {"host_band_gap_eV": 1.78, "stable_charges": [1, -1], "transition_levels": [{"charges": "+1/-1", "above_valence_band_eV": 1.48, "below_conduction_band_eV": 0.3}], "formation_energy_with_fermi_level_at_valence_band_top_eV": {"+1": 0.04, "-1": 3.01}, "formation_energy_with_fermi_level_in_mid_gap_eV": 0.93, "growth_for_these_energies": {"favours_the_defect": "most", "chemical_potentials_from_elements_at_0_K_eV": {"F": -4.17, "Se": -0.74}, "in_equilibrium_with": ["elemental Bi", "solid BaF₂ from the Materials Project", "solid BaIn₂Se₄ from the Materials Project"]}}, "structure": {"cell": {"a": 4.325, "b": 19.093, "c": 13.23}, "sites": [["Ba", "4a", 0, 0.1134, 0], ["Ba", "4a", 0, 0.129, 0.3735], ["Bi", "4a", 0, 0.2163, 0.6632], ["In", "4a", 0, 0.442, 0.2438], ["Se", "4a", 0, 0.045, 0.6322], ["Se", "4a", 0, 0.2847, 0.0177], ["Se", "4a", 0, 0.3125, 0.32], ["Se", "4a", 0, 0.3585, 0.6843], ["Se", "4a", 0, 0.4957, 0.914]], "relaxed_in": "r²SCAN+rVV10", "starting_structure": "a measured one from the Crystallography Open Database"}, "ground_state": {"method": "r²SCAN+rVV10", "program": "our DFT code", "energy_above_hull_meV_per_atom": 0, "magnetic_order": "none"}, "notes_on_the_results": {"notes": ["Aligned by the mean electrostatic potential, HSE06's valence-band top lies 0.20 eV below r²SCAN+rVV10's, and its conduction-band bottom 0.17 eV above r²SCAN+rVV10's, whose gap is 1.40 eV with the supercell's settings. These values leave out spin–orbit coupling, which narrows the ground state's gap by 0.10 eV. Unless it is said below, a deep level stays put while those edges move, so its depth changes by that edge's shift.", "The level (+1/−1) takes more than one electron at once (negative U), and there the charge 0 lies 0.22 eV higher with its electron self-trapped (and its self-interaction taken out).", "At a charge of +1, it has 1 In at 2.18 Å and 2 Ba at 2.81 Å, where Se had 1 In at 2.55 Å and 4 Ba at 3.26 to 3.32 Å (of which 2 Ba are now 3.96 Å away), and lies 0.8 Å off the site. At a charge of −1, it has 2 Ba at 2.50 Å and 1 In at 2.81 Å, where Se had 1 In at 2.55 Å and 4 Ba at 3.26 to 3.32 Å (of which 2 Ba are now 4.16 Å away), and lies 1.2 Å off the site.", "These further numbers aren't settled. The distortion that traps the electron costs 0.77 eV, so that its light would peak at 0.93 eV.", "With the Fermi level at the valence-band top, the formation energy is 1.74 eV at a charge of 0. By these runs that charge is never stable.", "The remaining notes are on the crystal's structure and ground state.", "Spin–orbit coupling narrows the gap in r²SCAN+rVV10 little, if at all. In our tests on such compounds of Pb, Bi or Po, that gap was typically 20 to 30% narrower than HSE06's, which may itself be too wide."]}, "run_times": {"this_property": ["Our DFT code, r²SCAN single point, 2 runs (18 atoms): 53 s (20 k-points) and 2.5 min (80 k-points) on 4 vCPUs (Intel Xeon).", "Our DFT code, r²SCAN single point with band energies (18 atoms, 20 k-points, bands at 48 k-points): 37 s on 16 vCPUs (AMD EPYC).", "Our DFT code, r²SCAN single point with band energies, 3 runs (18 atoms): from 70 s (20 k-points, bands at 6 k-points) to 82 s (60 k-points, bands at 4 k-points) on 4 vCPUs (Intel Xeon), summing to 3.9 min.", "Our DFT code, HSE06 single point with band energies (18 atoms, 24 k-points, bands at 1 k-point): 3.5 min on 32 vCPUs (AMD EPYC).", "Our DFT code, r²SCAN DFPT Γ-point phonons, permittivity and Born charges with their ground state (18 atoms, 40 k-points, further k-points of its own for the field's response): 18 min on 4 vCPUs (Intel Xeon 6975P-C).", "pydefect, finite-size charge corrections, 14 runs: 2 to 3 s each on 4 vCPUs, summing to 34 s.", "Its runs, timed or not, include those on the perfect crystal, and any on an element, but not those behind its hull of competing phases."]}}